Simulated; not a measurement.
{"formula": "Ge4Te3Se", "space_group": "R3m", "property": "point defect", "of": {"defect": "Se on Ge's site", "site": ["Ge", "3a", 0, 0, 0]}, "method": {"name": "r²SCAN+rVV10 supercell at one k-point, searched from several starting structures in PBEsol, corrected for its size, and set against HSE06's band edges", "program": "VASP 6.6.1, with our DFT code for the band edges and the permittivity, and pydefect 0.10.1 for the correction", "known_error": "This sort of defect wasn't checked systematically, but donors' levels deeper than 0.1 eV were 0.4 eV from measured ones on average, and anion vacancies' 0.6 eV; formation energies were 0.5 eV off for Schottky and Frenkel pairs, nearly all in halides, and a like calculation of neutral oxygen vacancies was 0.8 eV off."}, "notes": ["Charges from +2 to −2 were calculated, in a supercell of 48 atoms whose images lie 10.2 Å apart. There, at one mean-value k-point, away from Γ, VASP relaxed 20 defect structures with PBEsol, and then, with r²SCAN+rVV10, the best at each charge that the defect held. A relaxation stops, often at its first step in the second functional, once it is predicted to gain under 4 meV more in the first or 8 meV in the second, and that gain is counted. One that runs out of steps may have up to 50 meV left. The size correction (after Kumagai and Oba) uses a static permittivity of 38 to 106 by axis, from our DFT code's perturbation theory with r²SCAN. That functional gives this crystal a direct gap of only 0.35 eV, so the permittivity is a rough one, from a coarse k-mesh that avoids the points of high symmetry. Of two sites it is on the one that is lowest at a charge of +2, by 0.10 eV in PBEsol. Its other charges were started only there, and on another site its levels may differ.", "Only the nearest neighbours are listed, so longer bonds may be left out.", "The remaining notes are on the crystal's structure and ground state.", "The ground state's two gaps alone don't show whether spin–orbit coupling has inverted the bands."], "caution": "Some of these results are doubtful; see the notes after them.", "values": {"stable_charges": null, "transition_levels": null, "formation_energy_with_fermi_level_at_valence_band_top_eV": null, "formation_energy_with_fermi_level_in_mid_gap_eV": null}, "structure": {"cell": {"a": 8.236, "c": 10.785}, "sites": [["Ge", "3a", 0, 0, 0], ["Ge", "9b", 0.1575, 0.8425, 0.3335], ["Te", "9b", 0.1664, 0.8336, 0.802], ["Se", "3a", 0, 0, 0.4559]], "relaxed_in": "r²SCAN+rVV10", "starting_structure": "an ordered model of a disordered alloy, made by putting other elements into a structure from the Materials Project or the Crystallography Open Database and relaxing it with the learned potential PET-OMat"}, "ground_state": {"method": "r²SCAN+rVV10", "program": "our DFT code", "energy_above_hull_meV_per_atom": 47, "magnetic_order": "none"}, "notes_on_the_results": {"notes": ["The band edges are HSE06's, by our DFT code, 0.5 eV apart. Aligned by the mean electrostatic potential, HSE06's valence-band top lies 0.07 eV below r²SCAN+rVV10's, and its conduction-band bottom 0.09 eV above r²SCAN+rVV10's, whose gap is 0.33 eV with the supercell's settings. These values leave out spin–orbit coupling, which narrows the ground state's gap by 0.06 eV. Unless it is said below, a deep level stays put while those edges move, so its depth changes by that edge's shift.", "The defect's levels aren't settled, since at a charge of −2 the whole cell rearranged. Started from the same rearrangement, the perfect supercell gains nothing that matters in PBEsol, so the rearrangement is the defect's own, and reaches too far for this cell.", "The study goes on without counting those runs of the defect, so none of the numbers below is settled. As the Fermi level rises through the gap, the defect's charge goes from 0 to −1, then −2. (0/−1) is shallow: no deeper state of its hole was found, and a hydrogen-like model with a calculated band mass of 0.18 free-electron masses binds it by under 0.01 eV. (−1/−2) is shallow: no deeper state of its hole was found, and a hydrogen-like model with a calculated band mass of 0.18 free-electron masses binds it by under 0.01 eV.", "At a charge of −2, it has 1 Te at 2.54 Å and 2 Ge at 2.63 to 2.69 Å, where Ge had 6 Te at 2.79 to 3.19 Å, and lies 1.3 Å off the site, and one Te atom has moved 1.0 Å away from the defect's site.", "Formation energy, not settled: 0.47 eV with the Fermi level in mid-gap (0.94 eV at the valence-band top and −0.02 eV at the conduction-band bottom), under the conditions of growth that favour the defect most, with chemical potentials, counted from the elements at 0 K, of −0.42 eV for Se and −0.07 eV for Ge, in equilibrium with solid GeTe from Alexandria and solid GeSe₂ from the Materials Project. Under the conditions that favour it least, it costs 0.13 eV more. Where the energy is below zero, the defect would form until it had moved the Fermi level. These energies put the crystal 47 meV per atom above its competing phases of other formulas, so it is taken as level with them, which narrows the chemical potentials' range or fixes them.", "At a charge of 0 and −2 at least one starting structure didn't settle, or rearranged the whole cell, and is left out.", "These further numbers aren't settled. Another state at a charge of −2 isn't counted, since the whole cell rearranged. If it is counted, then by r²SCAN+rVV10's own states, at +2, +1, 0, −1 and −2, the charge is −2 throughout the gap. The formation energy in mid-gap is then 0.16 eV, under the conditions of growth that favour the defect most.", "The remaining notes are on the crystal's structure and ground state.", "In r²SCAN+rVV10, a gap as narrow as this crystal's is often half the real one, or less."]}, "run_times": {"this_property": ["Our DFT code, r²SCAN single point, 2 runs (8 atoms): 6 s (54 k-points) and 7 s (196 k-points) on 4 vCPUs (AMD EPYC).", "Our DFT code, r²SCAN single point with band energies, 4 runs (8 atoms, 108 k-points): from 9 s (bands at 28 k-points) to 20 s (bands at 101 k-points) on 4 vCPUs (AMD EPYC), summing to 49 s.", "Our DFT code, HSE06 single point with band energies (8 atoms, 80 k-points, bands at 3 k-points): 69 s on 16 vCPUs (AMD EPYC).", "Our DFT code, r²SCAN DFPT permittivity and Born charges with their ground state (8 atoms, 50 k-points): 2.4 min on 4 vCPUs (AMD EPYC).", "Our DFT code, r²SCAN DFPT Γ-point phonons with their ground state (8 atoms, 50 k-points): 22 s on 16 vCPUs (AMD EPYC).", "pydefect, finite-size charge corrections, 20 runs: 2 to 3 s each on 4 vCPUs, summing to 43 s.", "Its runs, timed or not, include those on the perfect crystal, and any on an element, but not those behind its hull of competing phases."]}}